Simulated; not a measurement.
{"film": "amorphous In–Ga–Zn oxide (In:Ga:Zn = 3:2:1)", "defect": "one added H", "method": "Plane-wave PAW DFT in VASP 6.6.1, with the potentials In_d, Ga_d_GW, Zn, O and H, at 450 eV, in a periodic amorphous cell of about 72 metal atoms, made self-consistent at the one k-point (¼, ¼, ¼). Each run begins with a rough one in PBEsol, which in a charged cell gives a BRMIX warning, as it starts from neutral atoms. Every run is a single point at a structure that r²SCAN relaxed in our DFT code, in a cell that a learned potential had quenched. A defect's structure is a minimum from a search about one site. It needn't be the lowest there, nor its charge the stable one. The cell has one defect for about 100 O, and a uniform background cancels any charge. Its O are matched to the perfect film's by the least movement, which also names any vacant site, and a distance from the defect is from the nearest of that site and its H. r²SCAN and LAK are meta-GGAs, and HSE06 is a screened hybrid. A shift is a core electron's binding energy, as XPS sees it, less its element's mean in the perfect cell. An initial-state shift has no hole, and is that of the depth of r²SCAN's 1s level, for the metals too. A shift with the hole comes from the cost in total energy of taking an electron from one atom's O 1s, In 3d, Ga 2p or Zn 2p shell and out of the cell, while the valence electrons relax, without spin, and the atoms and the other core electrons are held. That cost less the 1s level's depth is set against its mean over eight O, or two atoms of that metal, drawn at random from the perfect cell, and the difference is added to the initial-state shift. A defect's cell is aligned with the perfect one on the levels of the half of the atoms that lie furthest from the defect. The atoms described are any hydroxyl's O, the nearest metal to any H on metal and, where electrons are trapped, the nearby metal or pair of metals whose spheres gain most s electrons in r²SCAN. Beside an H, those must also match the metals that hold the electrons in our DFT code. If that leaves no O or no metal, the most changed one is added, which is that within 4 Å whose 1s level the defect moves most, up or down. In, Ga and Zn count as bonded to O within 2.65, 2.35 and 2.5 Å, and to H within 2.45, 2.2 and 2.25, and H to O within 1.3.", "film's_making": "The film is modelled by 8 cubic, periodic and stoichiometric cells of 174 atoms, with no surface and no hydrogen of their own. A learned potential cooled each from a melt, at 10 K/ps from 1,900 to 700 K, at no pressure. r²SCAN relaxed the cells to zero pressure, though a cube keeps a shear stress of about 1 GPa, and aged them: it put a vacancy (neutral, and +2) or a proton at each O, or a hydride beside each metal atom, relaxed, undid that and relaxed again, and kept any form that was over 0.04 eV lower with no O–O or metal–metal bond. A wider search can still find lower ones. A sputtered or ALD film isn't made so, and its structure may differ.", "known_errors": "An initial-state shift can have the wrong sign beside a defect: in our first 450 or so defects, r²SCAN's hole added 0.4 to 1.0 eV at a hydroxyl, and took 0.3 to 1.0 eV from a metal with trapped electrons, 0.2 ± 0.1 from a hydride's metal and 0.1 ± 0.2 from an O beside a vacancy. Beside a charged defect that was alone, with no free carriers, the shifts would be roughly 0.2 eV higher for each positive charge and lower for each negative one, which can be 100% of them, and that isn't added. The few drawn atoms leave the zero of the shifts with a hole unsure by about 0.04 eV, or 8% of a shift of 0.5 eV. In five defects' cells, a cutoff of 600 eV or four k-points moved r²SCAN's shifts by at most 0.01 eV, or 2% of their mean size. Between gases, such shifts were within about 5% of those of PySCF with all electrons, though each metal had only two or three gases. No larger cell was tried, and no second code has repeated a film.", "lab_check": "Against hydroxyls' measured O 1s shifts in eight crystalline hydroxides and oxyhydroxides, r²SCAN's were 14% (0.16 eV) off on average, mostly too small, which passes our bar of 25%. LAK's and HSE06's were 12% off. In amorphous InGaZnO₄, ZnGa₂O₄ and ZnAl₂O₄, seven separations of O 1s from a metal's line, less the same in that metal's own oxide, were 92% (0.23 eV) off in r²SCAN, which misses that bar, though the sources themselves scatter by 0.1 to 0.3 eV. The shifts of metal–metal bonds in GaSe and InSe had the right sign and were 33% too small, but are too few for a test. No shift at a vacancy or a hydride was checked.", "series": "XPS shifts: added H atoms in amorphous In–Ga–Zn oxide (In:Ga:Zn = 3:2:1)", "cell": {"name": "cell 4, site 167", "atoms_with_no_defect": "In36 Ga24 Zn12 O102", "side_Å": 13.03, "film's_density_g/cm³": 6.15}, "charge": "−1", "hydrogen_is": "H on metal", "atoms_within_4_Å_of_the_defect_or_described_below,_by_their_numbers_in_this_cell,_xyz_in_Å": "H 174: 0.00 0.00 0.00; In 17: 1.38 1.03 -0.34; O 165: 0.59 -0.35 2.30; Ga 55: -0.82 -0.25 -2.31; O 158: 0.14 1.36 -2.22; O 113: -2.29 -0.23 -1.24; O 112: 0.31 -1.67 -2.04; Zn 67: -1.35 -0.46 2.35; O 94: 2.88 -0.30 0.50; O 137: 1.08 2.40 1.34; In 10: -0.22 -2.94 -0.43; O 160: -1.31 -2.38 1.36; Ga 43: 2.02 -1.45 1.79; O 72: -1.68 2.84 -0.36; O 167: 1.80 -2.76 0.40; Ga 40: 0.99 1.31 3.01; In 31: -3.08 -1.60 0.23; O 86: -1.02 1.56 2.98; In 20: -0.93 3.16 1.54; Zn 62: -3.08 1.52 -1.38; O 145: 2.77 1.90 -1.60; Ga 53: -0.81 3.09 -1.99; O 82: -3.28 -0.32 1.87; O 114: -2.28 -3.10 -1.01", "about_this_form": ["This form came from a search for H on metal, which usually isn't the lowest at this charge: in r²SCAN a hydroxyl beside a metal–metal bond is often lower."], "atoms": [{"line": "O 1s of atom 165", "is": "the most changed O within 4 Å", "neighbours_(and_how_many_O_each_metal_has)": "Ga at 1.84 Å (5 O), Ga at 1.87 Å (5 O), Zn at 1.94 Å (5 O)", "from_the_defect_Å": 2.4, "in_the_perfect_film": "Ga at 1.93 Å (5 O), Ga at 1.99 Å (5 O), Zn at 2.03 Å (5 O), In at 2.38 Å (5 O)", "moved_from_there_Å": 0.75, "initial-state_shift_in_r²SCAN_eV": -0.67, "of_which_the_change_from_the_perfect_film_eV": -0.84, "shift_with_the_hole_eV": {"r²SCAN": -0.46, "LAK": -0.5, "HSE06": -0.48}}, {"line": "In 3d of atom 17", "is": "the nearest metal to an H on metal", "neighbours": "O at 2.07, 2.17, 2.18 and 2.28 Å; H at 1.75 Å; nearest metal Ga at 3.22 Å", "from_the_defect_Å": 1.75, "in_the_perfect_film": "O at 2.09, 2.11, 2.11, 2.13 and 2.38 Å; nearest metal Ga at 3.15 Å", "moved_from_there_Å": 0.13, "initial-state_shift_in_r²SCAN_eV": -0.07, "of_which_the_change_from_the_perfect_film_eV": -0.49, "shift_with_the_hole_eV": {"r²SCAN": -0.23, "LAK": -0.25, "HSE06": -0.25}}], "other_atoms_within_4_Å": {"columns": "the atom (and its neighbours), its distance from the defect in Å, its initial-state shift in r²SCAN, and the change in that from the perfect film, in eV", "rows": ["Ga 55 (4 O) 2.46 -0.32 -0.12", "O 158 (In2Ga2) 2.61 -0.05 -0.49", "O 113 (InGaZn) 2.62 -0.45 -0.08", "O 112 (InGaZn) 2.65 -0.15 -0.22", "Zn 67 (5 O) 2.75 -0.22 -0.21", "O 94 (In3Ga) 2.94 0.09 -0.22", "O 137 (In3Ga) 2.95 0.29 -0.20", "In 10 (5 O) 2.98 0.10 -0.06", "O 160 (In3Zn) 3.04 -0.03 -0.10", "Ga 43 (5 O) 3.06 -0.19 -0.22", "O 72 (InGaZn2) 3.32 0.25 -0.05", "O 167 (In2GaZn) 3.33 0.13 0.04", "Ga 40 (5 O) 3.42 -0.20 -0.39", "In 31 (5 O) 3.47 -0.39 0.04", "O 86 (InGa2Zn) 3.51 0.53 -0.39", "In 20 (5 O) 3.64 0.40 -0.12", "Zn 62 (4 O) 3.70 -0.03 0.03", "O 145 (In3) 3.72 -0.58 -0.07", "Ga 53 (5 O) 3.77 0.00 -0.07", "O 82 (InGaZn) 3.78 -0.27 0.05", "O 114 (In2Ga) 3.98 -0.28 -0.08"]}, "initial-state_shifts_in_r²SCAN_of_the_cell's_102_O": {"mean_change_from_the_perfect_film_of_the_13_within_4_Å_eV": -0.2, "greatest_eV": {"here": 0.7, "at_the_same_sites_in_the_perfect_film": 0.91}, "number_over_+0.8_eV": {"here": 0, "at_the_same_sites_in_the_perfect_film": 1}}, "rough_addition_to_the_shifts_beside_the_defect_if_it_were_alone,_with_no_background_or_free_carriers,_as_a_point_charge_in_the_film's_calculated_static_permittivity_eV": -0.18, "mean_seconds_for_one_hole_on_16_vCPUs,_with_the_last_two_starting_from_r²SCAN's_orbitals": {"the start in PBEsol": 232, "r²SCAN": 348, "LAK": 452, "HSE06": 2445}, "run_times": ["r²SCAN ground state, with core levels and field gradients, in VASP, 2 runs (174 to 175 atoms): 503 to 548 s each on 16 vCPUs (AMD EPYC).", "single points with a core hole in r²SCAN, then LAK, then HSE06, in VASP, 2 runs (175 atoms): 2,914 to 4,039 s each on 16 vCPUs (AMD EPYC).", "LAK ground state, with core levels and field gradients, in VASP (175 atoms): 695 s on 16 vCPUs (Intel Xeon).", "HSE06 ground state, with core levels and field gradients, in VASP (175 atoms): 3,281 s on 16 vCPUs (Intel Xeon)."]}